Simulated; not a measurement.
{"formula": "Ba2MnHfO6", "space_group": "Fm-3m", "property": "effective masses", "method": {"name": "r²SCAN+U without spin–orbit coupling or phonons, as the bare bands' conductivity masses, averaged over each edge's carriers at 300 K", "program": "The DFT code and BoltzTraP2 26.3.1", "known_error": "We have no test on magnets, whose masses depend strongly on the functional and the U."}, "notes": ["The distance to the next band is the least at one k-point, among the states within 0.1 eV of the edge.", "The moments are held in their order, which a real crystal may have lost at 300 K. Another order, even of nearly the same energy, can halve or double a heavy mass.", "These masses can depend strongly on the U, and with the same U two codes differed by a quarter in one of our tests. Real carriers in such a crystal may hop as small polarons, which are left out.", "The remaining notes are on the crystal's structure and ground state.", "In our tests on oxides, the gap in r²SCAN with a U missed measured ones by 0.5 eV on average, and was about as often too wide as too narrow.", "r²SCAN+U can choose the wrong magnetic order, or give one to a crystal that really has none."], "caution": "The crystal's structure or ground state is in some doubt; see the notes after the results.", "values": {"electron_mass_mₑ": 2.7, "electron_density_of_states_mass_mₑ": 13, "effective_density_of_conduction_states_at_300_K_per_cm3": 1.2e+21, "distance_to_the_next_conduction_band_of_its_spin_eV": 0.0, "hole_mass_mₑ": 2.2, "hole_density_of_states_mass_mₑ": 6.9, "effective_density_of_valence_states_at_300_K_per_cm3": 4.5e+20, "distance_to_the_next_valence_band_of_its_spin_eV": 0.0}, "structure": {"cell": {"a": 8.058}, "sites": [["Ba", "8c", 0.25, 0.25, 0.25], ["Mn", "4a", 0, 0, 0], ["Hf", "4b", 0.5, 0.5, 0.5], ["O", "24e", 0.2409, 0, 0]], "relaxed_in": "r²SCAN+U (U = 1.7 eV on Mn)", "starting_structure": "a calculated one from the Alexandria database"}, "ground_state": {"method": "r²SCAN+U", "program": "dft", "energy_above_hull_meV_per_atom": 47, "magnetic_order": "antiferromagnetic"}, "notes_on_the_results": {"notes": ["Three bands of one spin meet at the valence top, to within 5 meV.", "The magnetic cell is twice as large as the crystal's primitive cell. That folds the bands, so the next band can be the same one, brought from another wavevector.", "The remaining notes are on the crystal's structure and ground state.", "In rougher runs, whose k-points may differ, another magnetic order lies only 1.9 meV per Mn above the one that is given, and has a gap in r²SCAN+U that is about 0.4 eV narrower."]}, "run_times": {"this_property": ["r²SCAN+U single point with band energies, 6 runs (20 atoms, 256 k-points, spin-polarised): from 19 s (bands at 32 k-points) to 80 s (bands at 320 k-points) on 16 vCPUs (AMD EPYC), summing to 4.8 min.", "BoltzTraP2, band interpolation and Boltzmann transport (20 atoms, 24 bands, 618 irreducible k-points): 37 s on 4 vCPUs (AMD EPYC).", "Together these used 79 vCPU-minutes."]}}